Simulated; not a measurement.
{"formula": "Y2PtSb", "space_group": "Amm2", "property": "Bader charges", "method": {"name": "r²SCAN+rVV10, with Bader's analysis of the density", "program": "our DFT code", "known_error": "In our tests on over 100 crystals, our DFT code's and VASP's mean charges of an element differed by 0.01 e in the median, and by about 0.3 e at most, in perchlorates, where our DFT code's match a calculation with all the electrons."}, "notes": ["Sites are numbered by element in the order of the structure's list, and are given only where an element's atoms differ by 0.05 e or more.", "A Bader charge is not an oxidation state: in a salt it's usually smaller, and in an alloy it also counts how the atoms share the space.", "Our own script averages the atoms' charges, and gives any maximum of the density on a bond between two like atoms of a non-metal or metalloid to those atoms.", "Electrons between the atoms, as in an electride, count as an atom's unless the density has a maximum there.", "The values leave out spin–orbit coupling."], "values": {"mean_charges_e": {"Y": 1.72, "Pt": -1.98, "Sb": -1.47}, "charges_of_unlike_sites_e": {"Y1": 1.68, "Y2": 1.77}, "mean_basin_volumes_Å3": {"Y": 16.1, "Pt": 32.8, "Sb": 33.6}}, "structure": {"cell": {"a": 4.277, "b": 4.125, "c": 11.169}, "sites": [["Y", "2a", 0, 0, 0], ["Y", "2b", 0.5, 0, 0.2871], ["Pt", "2a", 0, 0, 0.7466], ["Sb", "2b", 0.5, 0, 0.5703]], "relaxed_in": "r²SCAN+rVV10", "starting_structure": "a calculated one from the Alexandria database"}, "ground_state": {"method": "r²SCAN+rVV10", "program": "our DFT code", "energy_above_hull_meV_per_atom": 93, "magnetic_order": "none"}, "run_times": {"this_property": ["Our DFT code, r²SCAN+rVV10 single point with Bader charges (4 atoms, 2,112 k-points): 18 s on 16 vCPUs (Intel Xeon)."]}}